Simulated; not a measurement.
{"title": "On α-AlF₃(01-12) with one added AlF₃ unit, one Al atom takes 2 Cl in exchange for the surface's halide", "sort": "ligand exchange", "process": "A model of a step in thermal atomic layer etching. Materials and reagents are varied systematically, so this pair needn't be a known or workable etch.", "surface": "α-AlF₃(01-12) with one added AlF₃ unit. The reacting atom is the added Al. It starts with 5 F as neighbours, of which 1 F is terminal.", "notation": "Each energy is that of its equation's right side less the left, so it's negative where energy is released. What isn't in square brackets is a gas.", "series": [{"series": "On fluorides and fluorinated surfaces, a metal atom takes 2 Cl in exchange for the surface's halide", "what_changes": "the surface", "here": "α-AlF₃(01-12) with one added AlF₃ unit"}, {"series": "On surfaces of AlF₃, a metal atom takes 2 Cl in exchange for the surface's halide", "what_changes": "the face or the site", "here": "α-AlF₃(01-12) with one added AlF₃ unit"}, {"series": "On α-AlF₃(01-12) with one added AlF₃ unit, one Al atom takes 2 of an anionic ligand in exchange for the surface's halide", "what_changes": "the ligand", "here": "Cl"}, {"series": "On α-AlF₃(01-12) with one added AlF₃ unit, one Al atom takes one Cl after another", "what_changes": "their number", "here": 2}], "method": {"slab": "The slab was cut from the crystal, at r²SCAN+rVV10's lattice, as a stoichiometric and nonpolar one whose ending the learned potential PET-MAD chose. Both its sides were relaxed in r²SCAN+rVV10 before its lowest atoms were held. One formula unit was then put on top, in the lowest place that the potential found, as a model of a rough surface. For this record DFT relaxed all but the 56 held atoms of the slab's 196 (Al₄₉F₁₄₇), in a periodic cell of 13.87 by 13.87 Å at 88° (1.92 nm²) that is 32.5 Å high.", "dft": "Plane-wave PAW DFT in our DFT code, with a cutoff of 570 eV (around which the plane waves fade out), the Γ point alone, Gaussian smearing of 0.02 eV and a dipole correction. Each gas is one molecule in a box, at the same cutoff. Structures were converged on r²SCAN+rVV10's own forces, to 0.03 eV/Å unless a doubt says otherwise, by our optimiser, in which a learned potential only chooses the next point. Each energy is then a single point with a search for lower electronic states, magnetic ones included. The values in HSE06-D3(BJ), rev-vdW-DF2, RPBE and ωB97M-V are such single points on r²SCAN+rVV10's structures, and not those methods' own minima or saddles. RPBE has no dispersion term, so can put a state that dispersion binds, as it does a large adsorbed molecule, far too high.", "search": "Each changed surface was searched with the potential PET-MAD-S 1.6, learned from r²SCAN without spin, with D3(BJ) added, in 144 to 480 relaxations from random starts, short hot dynamics, ligands placed anew and hops of anions. Only forms in which every ligand is whole and bonded to the reacting atom, and no other metal atom has moved by over 1.6 Å, were counted. Those counts include a deeper search, from new starts and with more moves of anions, for the surface with 2 Cl on its Al atom and 2 F fewer and the surface without its Al atom and 3 F. The vacancy was also searched without the limit on moves, which gained 0.1 eV at most. Molecules' shapes and spins were searched with the learned potential OrbMol-v2. DFT relaxed the lowest one or few of each, and its own lowest is given. A lower form may exist.", "crystal": "The bulk crystal is AlF₃ in the space group R-3c, relaxed in r²SCAN+rVV10, with a 5×5×5 mesh of k-points."}, "known_errors": ["This sort missed our check against the temperatures at which chlorosilanes and TiCl₄ begin to etch fluoride powders, which tests only an order. Over 17 cases, the energy of an atom's whole removal from one flat face in r²SCAN+rVV10 put 28 of 38 like pairs (74%) in the measured order, where the mark was 75% and chance gives 50%. Those cases rest on seven slabs, and no other ligand or sort of surface was tested.", "A search with twice the effort and another seed led DFT to a form of one of the changed surfaces over 0.1 eV lower in 11 of 46 repeated cases (by up to 1.33 eV). Those repeats were made without any deeper search. On halides, slabs with 1.5 to 2.1 times the atoms changed 12 cases' energies by 0.076 eV on average (2.1% of their mean size), and by at most 0.22. VASP, on the same structures and where it found the same total moments, changed 26 cases' energies by 0.035 eV on average (1.3% of their mean size), and by at most 0.18. A finer k-mesh changed 24 cases' energies by 0.007 eV on average (0.2% of their mean size), and by at most 0.08.", "With two or more ligands on the atom, one search alone can miss a far lower form. ", "Molecules and crystals passed our check of the changes between like cases, against measured or tabulated enthalpies, which include the vibrations that these energies lack. r²SCAN+rVV10's mean errors, with their shares of the enthalpies' mean size, were 0.17 eV (5%) for 19 sublimations of halides, 0.10 eV (9%) for 13 gaseous dimers and adducts, 0.31 eV (33%) for 9 gas reactions that each exchange two to four F for Cl (half of it from InF₃ alone) and 0.33 eV (35%) for 4 reactions that form gaseous acetylacetonates. In the first two groups its values mostly lie above the enthalpies. On r²SCAN+rVV10's structures the four shares were 4, 8, 50 and 52% in HSE06-D3(BJ); 11, 10, 39 and 46% in rev-vdW-DF2; 43, 42, 41 and 53% in RPBE; 4, 5, 35 and 24% in ωB97M-V.", "Energies are electronic ones, extrapolated to no smearing, with no zero-point, thermal or entropy terms and no spin–orbit coupling. They hold for this slab and coverage, and the slab's size wasn't varied for this case.", "These are differences between minima. No barrier was calculated, nor any decomposition of the ligands, and each gas is the one written molecule, though some would condense or form larger ones."], "values": [{"quantity": "energy to take up the last ligand from its acid", "definition": "[the surface with 1 Cl on its Al atom and 1 F fewer] + HCl → [the surface with 2 Cl on its Al atom and 2 F fewer] + HF", "eV": {"r²SCAN+rVV10": 0.46, "HSE06-D3(BJ)": 0.37, "rev-vdW-DF2": 0.4, "RPBE": 0.53, "ωB97M-V": 0.41}, "agreement": "The 4 methods with dispersion agree on the sign, and span 0.09 eV, or 20% of r²SCAN+rVV10's value. RPBE, without dispersion, has the same sign as r²SCAN+rVV10."}, {"quantity": "energy for the atom to leave with its ligands", "definition": "[the surface with 2 Cl on its Al atom and 2 F fewer] → [the surface without its Al atom and 3 F] + AlFCl₂", "eV": {"r²SCAN+rVV10": 3.17, "HSE06-D3(BJ)": 2.91, "rev-vdW-DF2": 2.61, "RPBE": 1.39, "ωB97M-V": 3.05}, "agreement": "The 4 methods with dispersion agree on the sign, and span 0.56 eV, or 18% of r²SCAN+rVV10's value. RPBE, without dispersion, has the same sign as r²SCAN+rVV10."}, {"quantity": "energy for the atom to leave as its plain halide", "definition": "[the starting surface] → [the surface without its Al atom and 3 F] + AlF₃", "eV": {"r²SCAN+rVV10": 3.51, "HSE06-D3(BJ)": 3.19, "rev-vdW-DF2": 2.85, "RPBE": 1.82, "ωB97M-V": 3.32}, "agreement": "The 4 methods with dispersion agree on the sign, and span 0.66 eV, or 19% of r²SCAN+rVV10's value. RPBE, without dispersion, has the same sign as r²SCAN+rVV10."}, {"quantity": "energy of the whole removal from this site", "definition": "[the starting surface] + 2 HCl → [the surface without its Al atom and 3 F] + AlFCl₂ + 2 HF", "eV": {"r²SCAN+rVV10": 3.95, "HSE06-D3(BJ)": 3.5, "rev-vdW-DF2": 3.33, "RPBE": 2.22, "ωB97M-V": 3.75}, "agreement": "The 4 methods with dispersion agree on the sign, and span 0.62 eV, or 16% of r²SCAN+rVV10's value. RPBE, without dispersion, has the same sign as r²SCAN+rVV10."}, {"quantity": "energy of the whole removal from the bulk crystal", "definition": "[one Al atom's share of the bulk crystal] + 2 HCl → AlFCl₂ + 2 HF", "eV": {"r²SCAN+rVV10": 3.87, "HSE06-D3(BJ)": 3.45, "rev-vdW-DF2": 3.31, "RPBE": 2.21, "ωB97M-V": 3.68}, "agreement": "The 4 methods with dispersion agree on the sign, and span 0.56 eV, or 14% of r²SCAN+rVV10's value. RPBE, without dispersion, has the same sign as r²SCAN+rVV10."}, {"quantity": "dimerisation energy of the product", "definition": "2 AlFCl₂ → (AlFCl₂)₂", "eV": {"r²SCAN+rVV10": -2.11, "HSE06-D3(BJ)": -1.98, "rev-vdW-DF2": -1.8, "RPBE": -1.43, "ωB97M-V": -2.01}, "agreement": "The 4 methods with dispersion agree on the sign, and span 0.31 eV, or 15% of r²SCAN+rVV10's value. RPBE, without dispersion, has the same sign as r²SCAN+rVV10."}, {"quantity": "energy to take up the last ligand from another reagent", "definition": "[the surface with 1 Cl on its Al atom and 1 F fewer] + SiCl₄ → [the surface with 2 Cl on its Al atom and 2 F fewer] + SiFCl₃", "eV": {"r²SCAN+rVV10": -0.08, "HSE06-D3(BJ)": -0.07, "rev-vdW-DF2": -0.08, "RPBE": 0.07, "ωB97M-V": -0.11}, "agreement": "The 4 methods with dispersion agree on the sign, and span 0.04 eV. RPBE, without dispersion, has the opposite sign to r²SCAN+rVV10."}, {"quantity": "energy of the whole removal from this site by that reagent", "definition": "[the starting surface] + 2 SiCl₄ → [the surface without its Al atom and 3 F] + AlFCl₂ + 2 SiFCl₃", "eV": {"r²SCAN+rVV10": 2.86, "HSE06-D3(BJ)": 2.63, "rev-vdW-DF2": 2.37, "RPBE": 1.29, "ωB97M-V": 2.7}, "agreement": "The 4 methods with dispersion agree on the sign, and span 0.49 eV, or 17% of r²SCAN+rVV10's value. RPBE, without dispersion, has the same sign as r²SCAN+rVV10."}], "notes": ["In the search for the surface with 2 Cl on its Al atom and 2 F fewer, the learned potential met a form 0.25 eV below its own lowest, in which a ligand was no longer bonded to the reacting atom, and which DFT didn't calculate. That form was passed over, so the state may be metastable.", "With 2 Cl, the Al atom has moved 3.6 Å from its site."], "states": {"about": "All of these are r²SCAN+rVV10's, unless a key names another method. An atom's number is its place in the cell, and a bonded neighbour is any atom within about 1.3 times the sum of the covalent radii. A slab's gap and edges are those of the whole thin slab at its k-points, surface states and underside included, so they aren't the material's own. Where a molecule has no bound empty level, its LUMO is a state of its box. The dipole is the whole cell's, and is positive where its positive end is on top. Numbers differ from state to state. Positions are those of the reacting atom, its ligands and their bonded neighbours, or of the atoms around a vacancy, with the vacuum along +z.", "each": [{"state": "the starting surface", "formula": "Al₄₉F₁₄₇", "bonded_neighbours_Å": {"Al193": "F195 1.63, F181 1.83, F196 1.84, F194 1.84, F183 1.85"}, "bonds_that_tie_it_to_the_surface_Å": {"Al193": [1.83, 1.84, 1.84, 1.85]}, "bader_charges_e": {"Al193": 2.64}, "gap_eV": {"r²SCAN+rVV10": 6.67, "HSE06-D3(BJ)": 8.11}, "band_edges_from_the_vacuum_eV": {"r²SCAN+rVV10": {"highest_filled": -9.94, "lowest_empty": -3.27}, "HSE06-D3(BJ)": {"highest_filled": -11.13, "lowest_empty": -3.02}}, "dipole_e_Å": 0.18, "positions_Å": "F181 3.50 0.83 16.38; F183 1.04 3.36 16.57; Al193 2.30 2.06 16.99; F194 1.07 0.82 16.41; F195 2.34 2.02 18.61; F196 3.59 3.25 16.41"}, {"state": "the surface with 1 Cl on its Al atom and 1 F fewer", "formula": "Al₄₉ClF₁₄₆", "other_starts_relaxed_by_dft_lie_higher_by_eV": [0.23, 0.45], "bonded_neighbours_Å": {"Al193": "F181 1.83, F194 1.85, F195 1.85, F183 1.86, Cl196 2.06"}, "bonds_that_tie_it_to_the_surface_Å": {"Al193": [1.83, 1.85, 1.85, 1.86]}, "ligands'_bonds_to_metal_atoms_Å": ["Cl: Cl196–Al193 2.06"], "rise_from_its_starting_place_Å": 0.03, "bader_charges_e": {"Al193": 2.6, "Cl196": -0.81}, "gap_eV": {"r²SCAN+rVV10": 5.62, "HSE06-D3(BJ)": 6.56}, "dipole_e_Å": 0.25}, {"state": "the surface with 2 Cl on its Al atom and 2 F fewer", "formula": "Al₄₉Cl₂F₁₄₅", "other_starts_relaxed_by_dft_lie_higher_by_eV": [0.08, 0.16, 0.24, 0.25], "bonded_neighbours_Å": {"Al193": "F170 1.81, F178 1.89, F183 1.90, Cl196 2.07, Cl195 2.32"}, "bonds_that_tie_it_to_the_surface_Å": {"Al193": [1.81, 1.89, 1.9]}, "ligands'_bonds_to_metal_atoms_Å": ["Cl: Cl195–Al47 2.32, Cl195–Al193 2.32", "Cl: Cl196–Al193 2.07"], "rise_from_its_starting_place_Å": 0.13, "bader_charges_e": {"Al193": 2.57, "Cl195": -0.8, "Cl196": -0.8, "sum over the ligands": -1.6}, "gap_eV": {"r²SCAN+rVV10": 5.49, "HSE06-D3(BJ)": 6.42}, "band_edges_from_the_vacuum_eV": {"r²SCAN+rVV10": {"highest_filled": -8.69, "lowest_empty": -3.2}, "HSE06-D3(BJ)": {"highest_filled": -9.37, "lowest_empty": -2.95}}, "dipole_e_Å": 0.25, "positions_Å": "Al47 0.43 0.34 14.67; F170 -2.42 3.43 16.34; F178 -2.55 1.01 16.49; F183 0.00 3.55 16.53; Al193 -1.28 2.27 17.12; Cl195 0.34 0.61 16.97; Cl196 -1.55 2.51 19.16"}, {"state": "HCl", "formula": "HCl", "bonded_neighbours_Å": {"H1": "Cl2 1.28"}, "bader_charges_e": {"H1": 0.29, "Cl2": -0.29}}, {"state": "HF", "formula": "HF", "bonded_neighbours_Å": {"H1": "F2 0.92"}, "bader_charges_e": {"H1": 0.72, "F2": -0.72}}, {"state": "the surface without its Al atom and 3 F", "formula": "Al₄₈F₁₄₄", "bonded_neighbours_Å": {"F180": "Al35 1.66", "F192": "Al45 1.66", "Al45": "F192 1.66, F173 1.84, F169 1.84, F182 1.85, F174 1.86, F168 1.90", "Al34": "F150 1.73, F173 1.76, F149 1.76, F148 1.76, F152 1.76", "Al47": "F146 1.73, F65 1.75, F169 1.76, F145 1.76, F175 1.76", "F182": "Al16 1.76, Al45 1.85", "Al16": "F101 1.73, F102 1.75, F100 1.76, F182 1.76, F103 1.76"}, "gap_eV": {"r²SCAN+rVV10": 6.76, "HSE06-D3(BJ)": 8.2}, "dipole_e_Å": 0.0, "positions_Å": "Al16 -2.95 3.88 14.53; Al34 3.98 3.88 14.53; Al45 0.55 3.86 14.92; Al47 0.38 0.41 14.53; F180 3.59 0.81 16.50; F182 -1.21 4.09 14.41; F192 0.24 4.27 16.49"}, {"state": "AlFCl₂", "formula": "AlCl₂F", "bonded_neighbours_Å": {"Al1": "F2 1.63, Cl4 2.06, Cl3 2.06"}, "bader_charges_e": {"Al1": 2.5, "F2": -0.87, "Cl3": -0.81, "Cl4": -0.81}, "homo_lumo_gap_eV": {"r²SCAN+rVV10": 6.73, "HSE06-D3(BJ)": 7.37}, "positions_Å": "Al1 8.07 8.00 8.28; F2 7.46 8.01 6.76; Cl3 8.34 6.20 9.24; Cl4 8.53 9.80 9.18"}, {"state": "AlF₃", "formula": "AlF₃", "bonded_neighbours_Å": {"Al1": "F4 1.63, F3 1.63, F2 1.63"}, "bader_charges_e": {"Al1": 2.6, "F4": -0.87}}, {"state": "(AlFCl₂)₂", "formula": "Al₂Cl₄F₂", "bonded_neighbours_Å": {"Al1": "F6 1.80, F2 1.80, Cl4 2.06, Cl3 2.06", "Al5": "F2 1.80, F6 1.80, Cl8 2.06, Cl7 2.06"}, "bader_charges_e": {"Al1": 2.53, "Al5": 2.53, "F6": -0.91, "Cl8": -0.81}}, {"state": "SiCl₄", "formula": "SiCl₄", "bonded_neighbours_Å": {"Si1": "Cl3 2.02, Cl2 2.02, Cl5 2.02, Cl4 2.02"}, "bader_charges_e": {"Si1": 3.03, "Cl5": -0.76}}, {"state": "SiFCl₃", "formula": "SiCl₃F", "bonded_neighbours_Å": {"Si1": "F2 1.57, Cl3 2.01, Cl4 2.01, Cl5 2.01"}, "bader_charges_e": {"Si1": 3.14, "F2": -0.86, "Cl5": -0.76}}]}, "run_times": ["r²SCAN+rVV10 relaxation in our DFT code, with the learned potential PET-MAD choosing the steps, 11 runs (192 to 196 atoms): 86 to 223 s each on 16 vCPUs (AMD EPYC).", "r²SCAN+rVV10 single point in our DFT code, with a search for lower electronic states, 11 runs (192 to 196 atoms): 96 to 247 s each on 16 vCPUs (AMD EPYC, Intel Xeon).", "search for low forms with the learned potential PET-MAD and D3(BJ), 7 runs (192 to 196 atoms): 1,807 to 7,269 s each on 16 vCPUs (AMD EPYC, Intel Xeon).", "search for low forms with the learned potential PET-MAD and D3(BJ) (196 atoms): 4,768 s on 32 vCPUs (AMD EPYC).", "rev-vdW-DF2 single point in our DFT code, with a search for lower electronic states, 5 runs (192 to 196 atoms): 74 to 115 s each on 16 vCPUs (AMD EPYC).", "RPBE single point in our DFT code, with a search for lower electronic states, 5 runs (192 to 196 atoms): 58 to 93 s each on 16 vCPUs (AMD EPYC, Intel Xeon).", "HSE06-D3(BJ) single point in our DFT code, with a search for lower electronic states, 2 runs (196 atoms): 17 to 22 s each on one H200.", "ωB97M-V single point in our DFT code, with a search for lower electronic states, 2 runs (196 atoms): 52 s each on one H200.", "HSE06-D3(BJ) single point in our DFT code, with a search for lower electronic states, 3 runs (192 to 196 atoms): 418 to 584 s each on 16 vCPUs (AMD EPYC, Intel Xeon).", "ωB97M-V single point in our DFT code, with a search for lower electronic states, 3 runs (192 to 196 atoms): 1,727 to 2,451 s each on 16 vCPUs (AMD EPYC, Intel Xeon).", "search for a molecule's low forms with the learned potential OrbMol-v2, 7 runs (2 to 7 atoms): 9 to 21 s each on 8 vCPUs (AMD EPYC).", "r²SCAN+rVV10 relaxation of a molecule in our DFT code, with the learned potential OrbMol-v2 choosing the steps, 7 runs (2 to 8 atoms): 12 to 19 s each on 16 vCPUs (AMD EPYC).", "r²SCAN+rVV10 single point of a molecule in our DFT code, with a search for lower electronic states, 7 runs (2 to 8 atoms): 29 to 37 s each on 8 vCPUs (AMD EPYC).", "rev-vdW-DF2 single point of a molecule in our DFT code, with a search for lower electronic states, 7 runs (2 to 8 atoms): 18 to 26 s each on 8 vCPUs (AMD EPYC).", "RPBE single point of a molecule in our DFT code, with a search for lower electronic states, 7 runs (2 to 8 atoms): 9 to 12 s each on 8 vCPUs (AMD EPYC).", "HSE06-D3(BJ) single point of a molecule in our DFT code, with a search for lower electronic states, 6 runs (2 to 5 atoms): 17 to 28 s each on 8 vCPUs (AMD EPYC).", "ωB97M-V single point of a molecule in our DFT code, with a search for lower electronic states, 6 runs (2 to 5 atoms): 56 to 99 s each on 8 vCPUs (AMD EPYC).", "HSE06-D3(BJ) single point of a molecule in our DFT code, with a search for lower electronic states (8 atoms): 12 s on one H200.", "ωB97M-V single point of a molecule in our DFT code, with a search for lower electronic states (8 atoms): 17 s on one H100.", "r²SCAN+rVV10 single point of the bulk crystal in our DFT code, with a search for lower electronic states (8 atoms): 4 s on 16 vCPUs (AMD EPYC).", "rev-vdW-DF2 single point of the bulk crystal in our DFT code, with a search for lower electronic states (8 atoms): 4 s on 16 vCPUs (AMD EPYC).", "RPBE single point of the bulk crystal in our DFT code, with a search for lower electronic states (8 atoms): 3 s on 16 vCPUs (AMD EPYC).", "HSE06-D3(BJ) single point of the bulk crystal in our DFT code, with a search for lower electronic states (8 atoms): 42 s on 16 vCPUs (AMD EPYC).", "ωB97M-V single point of the bulk crystal in our DFT code, with a search for lower electronic states (8 atoms): 23 s on one H200."]}